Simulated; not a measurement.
{"material": "I4/mmm In(110) on Pnma Cr₃C(001)", "family": "joints between two conductors", "design": {"substrate": "Cr3C", "film": "In", "fit": 1}, "method": "One abrupt interface between two stoichiometric slabs in vacuum, at 0 K, with the film strained to the substrate. Indices are on the axes of each space group's standard setting. Each crystal was relaxed beforehand in r²SCAN+rVV10 in VASP. The learned potential PET-MAD ranked its faces and endings, and with D3 chose the arrangement, and but for magnetic metals and some other magnets set the film's thinning and inner displacements and each slab's far face, which DFT holds as they are. r²SCAN+rVV10 in our DFT code (PAW, 480 eV, dipole correction) relaxed up to 6 Å on each side of the interface, and the same atoms of each slab alone, for up to three pairs of endings. The values are those of the pair with the highest work of separation less the cost of its two cuts, which is the potential's less what the bare slabs gain in DFT.", "check_against_measurements": {"summary": "The works were compared with published values for 30 pairs. The 6 pairs of solid elements, whose values rest on estimated surface energies, were 0.27 J/m² off (root mean square), but the 24 of a metal on a carbide, nitride or boride, mostly measured as liquid drops and then raised by 28% (the median by which the solid metals' calculated surface energies exceed their liquids' measured surface tensions), were 1.3 J/m² too high on average, and their differences hardly beat predicting none (1.15 against 1.26 J/m²). The work functions of 41 faces, nearly all of elements, were 0.31 eV off, and 0.11 eV too low on average. Works between other compounds, and the distance, are unchecked. About a fifth of the library was added after this comparison: most of its magnets, ordered alloys and semimetals, every crystal of over 24 atoms, and those with Pr, Nd or a noble gas.", "properties": {"work of separation": {"bar": "missed, with an error in a change of 1.18 J/m², against a bar of 0.45 and 1.44 for predicting no change", "least_change_taken_as_resolved": "1.45 J/m²"}, "contact potential": {"bar": "missed, with an error in a change of 0.41 eV, against a bar of 0.30 and 0.82 for predicting no change", "least_change_taken_as_resolved": "0.45 eV"}}}, "warnings": ["Nothing tests how far the two crystals would react in time, or whether this interface could be grown. Other faces, endings or oxygen contents can give very different values."], "caution": "Some of these results are doubtful; see the notes after them.", "substrate": {"formula": "Cr3C", "space_group": "Pnma", "face": "(001)", "cells_in_the_ending": 1, "outer_planes_before_relaxing": "Cr₃, Cr₃ at 0.8 Å, C at 1.2 Å, C at 1.9 Å", "on_the_relaxed_bare_face": "each element's outermost atom lies at a depth of 0.0 Å for Cr and 1.1 Å for C", "bare_work_function_eV": 4.43}, "film": {"formula": "In", "space_group": "I4/mmm", "face": "(110)", "cells_in_the_ending": 1, "outer_planes_before_relaxing": "In, In at 2.3 Å", "note": "The lattice lengths are the unstrained crystal's, and the bare levels the strained film's.", "bare_work_function_eV": 4.15}, "fit": "6 cells of In(110) on 2 of Cr₃C(001), with [1-11] along [010], in 68.0 Å² and 126 atoms; the film is strained by +4.1% and −1.4% in the plane and −2.3% along its normal", "values": {"work_of_separation_J_per_m2": 3.0, "shortest_distance_across_A": 2.65, "contact_potential_eV": -0.28}, "standard_errors": {}, "definitions": {"work_of_separation_J_per_m2": "The energy to part the interface into two relaxed slabs, with the film still strained.", "shortest_distance_across_A": "The shortest distance between an atom of the substrate and one of the film.", "contact_potential_eV": "The film's work function less the substrate's, on the bare faces that join."}, "search": ["the learned potential PET-MAD, with D3's dispersion, relaxed 30 placings of 3 pairs of endings, and has a work of separation of 3.06 J/m² for this one", "Cr₃C ends, before relaxing and in one cell of its face, in Cr₃, Cr₃ at 0.8 Å, C at 1.2 Å, C at 1.9 Å"], "other_endings": ["in the same DFT with Cr₃C ending in C, Cr₃ at 0.4 Å, Cr₃ at 1.2 Å, C at 1.6 Å, which ranks 0.21 J/m² behind: contact potential −0.50 eV and work of separation 2.58 J/m², with a bare work function of 4.65 eV for Cr₃C and In–C nearest across (its joined cell's furthest atom, of In, moved 2.07 Å; less sure, for a rearranged joined cell and a slab that may have changed form)", "in the same DFT with Cr₃C ending in C, C at 0.6 Å, Cr₃ at 1.0 Å, Cr₃ at 1.8 Å, which ranks 0.98 J/m² behind: contact potential −0.84 eV and work of separation 2.13 J/m², with a bare work function of 4.99 eV for Cr₃C and In–C nearest across (its joined cell's furthest atom, of In, moved 3.44 Å; less sure, for a rearranged joined cell)"], "bonding": "shortest distance across 2.65 Å (In–Cr, the film's atom first); contacts within 1.17 times their covalent radii and 0.7 Å of both atoms' shortest: In–Cr 45.6 per nm² at 2.65–3.28 Å", "structure": {"cell_A": [[0.0, 6.558, 0.0], [-10.374, 0.0, 0.0], [0.0, 0.0, 38.4]], "symbols": "C C Cr Cr Cr Cr Cr Cr C C Cr Cr Cr Cr Cr Cr C C Cr Cr Cr Cr Cr Cr C C Cr Cr Cr Cr Cr Cr C C Cr Cr Cr Cr Cr Cr C C Cr Cr Cr Cr Cr Cr C C Cr Cr Cr Cr Cr Cr C C Cr Cr Cr Cr Cr Cr C C Cr Cr Cr Cr Cr Cr C C Cr Cr Cr Cr Cr Cr C C Cr Cr Cr Cr Cr Cr C C Cr Cr Cr Cr Cr Cr In In In In In In In In In In In In In In In In In In In In In In In In In In In In In In", "substrate_atoms": 96, "positions_from_the_learned_potential_A": [[-1.74, 4.92, 7.26], [-3.08, 1.64, 8.09], [-0.11, 4.92, 8.12], [-1.73, 0.28, 8.06], [-1.73, 3.01, 8.06], [-4.26, 0.34, 8.88], [-4.26, 2.94, 8.88], [-2.79, 4.92, 8.82], [-0.61, 1.64, 9.2], [-4.55, 4.92, 9.95], [-2.42, 1.64, 10.21], [-0.96, 6.2, 10.24], [-0.96, 3.64, 10.24], [-3.51, 6.19, 11.1], [-3.51, 3.65, 11.1], [-5.05, 1.64, 11.09], [-1.92, 4.92, 11.51], [-3.25, 1.64, 12.08], [-0.13, 4.92, 12.49], [-1.69, 0.36, 12.51], [-1.69, 2.92, 12.51], [-4.28, 0.36, 13.32], [-4.28, 2.92, 13.32], [-2.72, 4.92, 13.34], [-0.65, 1.64, 13.71], [-4.53, 4.92, 14.35], [-2.46, 1.64, 14.72], [-0.9, 6.2, 14.75], [-0.9, 3.64, 14.75], [-3.52, 6.18, 15.59], [-3.52, 3.65, 15.58], [-5.02, 1.63, 15.57], [-1.96, 4.92, 15.94], [-3.25, 1.65, 16.64], [-0.22, 4.93, 17.01], [-1.65, 0.36, 16.98], [-1.64, 2.91, 16.96], [-4.31, 0.36, 17.82], [-4.35, 2.97, 17.8], [-2.78, 4.9, 17.82], [-0.63, 1.65, 18.29], [-4.61, 4.86, 18.82], [-2.56, 1.7, 18.84], [-0.91, 6.24, 19.31], [-1.09, 3.7, 19.31], [-3.2, 6.07, 19.77], [-3.73, 3.61, 20.09], [-4.78, 1.77, 20.05], [-6.92, 4.92, 7.26], [-8.27, 1.64, 8.09], [-5.29, 4.92, 8.12], [-6.92, 0.28, 8.06], [-6.92, 3.01, 8.06], [-9.45, 0.34, 8.88], [-9.45, 2.94, 8.88], [-7.98, 4.92, 8.82], [-5.8, 1.64, 9.2], [-9.73, 4.92, 9.95], [-7.61, 1.64, 10.21], [-6.15, 6.2, 10.24], [-6.15, 3.64, 10.24], [-8.7, 6.19, 11.1], [-8.7, 3.65, 11.1], [-10.24, 1.64, 11.09], [-7.11, 4.92, 11.51], [-8.44, 1.64, 12.08], [-5.32, 4.92, 12.49], [-6.88, 0.36, 12.51], [-6.88, 2.92, 12.51], [-9.47, 0.36, 13.32], [-9.47, 2.92, 13.32], [-7.91, 4.92, 13.34], [-5.84, 1.64, 13.71], [-9.72, 4.92, 14.35], [-7.65, 1.64, 14.72], [-6.09, 6.2, 14.75], [-6.09, 3.64, 14.75], [-8.7, 6.19, 15.57], [-8.71, 3.65, 15.58], [-10.21, 1.63, 15.57], [-7.15, 4.92, 15.92], [-8.44, 1.65, 16.64], [-5.41, 4.94, 17.0], [-6.83, 0.37, 16.97], [-6.84, 2.91, 16.95], [-9.5, 0.33, 17.81], [-9.52, 2.97, 17.82], [-7.97, 4.92, 17.79], [-5.83, 1.66, 18.29], [-9.79, 4.87, 18.83], [-7.76, 1.62, 18.85], [-6.07, 6.24, 19.31], [-6.36, 3.68, 19.25], [-8.32, 5.98, 19.8], [-8.78, 3.63, 20.05], [-9.98, 1.69, 20.04], [-3.08, 2.94, 31.14], [-1.35, 4.58, 28.86], [-3.08, 2.95, 26.58], [-1.34, 4.6, 24.58], [-2.12, 1.62, 21.45], [-10.0, 2.94, 31.14], [-8.27, 4.58, 28.86], [-10.0, 2.95, 26.58], [-8.16, 4.59, 24.46], [-9.92, 2.93, 22.52], [-6.54, 2.94, 31.14], [-4.81, 4.58, 28.86], [-6.54, 2.95, 26.58], [-4.59, 2.84, 23.05], [-7.21, 1.56, 21.49], [-3.08, 6.22, 31.14], [-1.35, 1.3, 28.86], [-3.08, 6.22, 26.58], [-1.57, 1.27, 24.35], [-1.99, 4.82, 21.81], [-10.0, 6.22, 31.14], [-8.27, 1.3, 28.86], [-10.0, 6.22, 26.58], [-8.02, 1.25, 24.35], [-9.77, 6.2, 22.11], [-6.54, 6.22, 31.14], [-4.81, 1.3, 28.86], [-6.54, 6.22, 26.58], [-4.61, 6.36, 22.24], [-6.87, 4.67, 21.82]], "relaxed_positions_A": [[-1.74, 4.92, 7.26], [-3.08, 1.64, 8.09], [-0.11, 4.92, 8.12], [-1.73, 0.28, 8.06], [-1.73, 3.01, 8.06], [-4.26, 0.34, 8.88], [-4.26, 2.94, 8.88], [-2.79, 4.92, 8.82], [-0.61, 1.64, 9.2], [-4.55, 4.92, 9.95], [-2.42, 1.64, 10.21], [-0.96, 6.2, 10.24], [-0.96, 3.64, 10.24], [-3.51, 6.19, 11.1], [-3.51, 3.65, 11.1], [-5.05, 1.64, 11.09], [-1.92, 4.92, 11.51], [-3.25, 1.64, 12.08], [-0.13, 4.92, 12.49], [-1.69, 0.36, 12.51], [-1.69, 2.92, 12.51], [-4.28, 0.36, 13.32], [-4.28, 2.92, 13.32], [-2.72, 4.92, 13.34], [-0.65, 1.64, 13.71], [-4.53, 4.92, 14.35], [-2.46, 1.64, 14.72], [-0.9, 6.2, 14.75], [-0.9, 3.64, 14.75], [-3.5, 6.19, 15.56], [-3.5, 3.65, 15.55], [-5.05, 1.64, 15.58], [-1.95, 4.92, 15.95], [-3.25, 1.65, 16.62], [-0.18, 4.91, 16.98], [-1.66, 0.36, 16.98], [-1.66, 2.92, 16.97], [-4.33, 0.34, 17.77], [-4.34, 2.97, 17.79], [-2.76, 4.9, 17.81], [-0.64, 1.66, 18.26], [-4.63, 4.87, 18.81], [-2.6, 1.66, 18.83], [-0.93, 6.25, 19.29], [-1.04, 3.64, 19.3], [-3.26, 6.08, 19.78], [-3.69, 3.62, 20.04], [-4.83, 1.71, 20.01], [-6.92, 4.92, 7.26], [-8.27, 1.64, 8.09], [-5.29, 4.92, 8.12], [-6.92, 0.28, 8.06], [-6.92, 3.01, 8.06], [-9.45, 0.34, 8.88], [-9.45, 2.94, 8.88], [-7.98, 4.92, 8.82], [-5.8, 1.64, 9.2], [-9.73, 4.92, 9.95], [-7.61, 1.64, 10.21], [-6.15, 6.2, 10.24], [-6.15, 3.64, 10.24], [-8.7, 6.19, 11.1], [-8.7, 3.65, 11.1], [-10.24, 1.64, 11.09], [-7.11, 4.92, 11.51], [-8.44, 1.64, 12.08], [-5.32, 4.92, 12.49], [-6.88, 0.36, 12.51], [-6.88, 2.92, 12.51], [-9.47, 0.36, 13.32], [-9.47, 2.92, 13.32], [-7.91, 4.92, 13.34], [-5.84, 1.64, 13.71], [-9.72, 4.92, 14.35], [-7.65, 1.64, 14.72], [-6.09, 6.2, 14.75], [-6.09, 3.64, 14.75], [-8.7, 6.19, 15.56], [-8.7, 3.65, 15.55], [-10.24, 1.64, 15.58], [-7.14, 4.92, 15.93], [-8.44, 1.64, 16.62], [-5.36, 4.92, 16.95], [-6.84, 0.36, 16.95], [-6.86, 2.91, 16.97], [-9.51, 0.33, 17.79], [-9.51, 2.95, 17.8], [-7.95, 4.92, 17.79], [-5.83, 1.66, 18.25], [-9.79, 4.88, 18.83], [-7.78, 1.57, 18.86], [-6.1, 6.25, 19.26], [-6.35, 3.64, 19.24], [-8.38, 5.99, 19.85], [-8.72, 3.64, 20.0], [-10.01, 1.65, 20.01], [-2.99, 2.89, 31.09], [-1.27, 4.52, 28.81], [-3.0, 2.89, 26.53], [-1.27, 4.56, 24.5], [-2.13, 1.63, 21.44], [-9.91, 2.89, 31.09], [-8.18, 4.52, 28.81], [-9.91, 2.89, 26.53], [-8.09, 4.57, 24.42], [-9.86, 2.98, 22.45], [-6.45, 2.89, 31.09], [-4.72, 4.52, 28.81], [-6.45, 2.89, 26.53], [-4.56, 2.94, 23.01], [-7.18, 1.57, 21.48], [-2.99, 6.17, 31.09], [-1.27, 1.24, 28.81], [-3.0, 6.17, 26.53], [-1.46, 1.23, 24.3], [-1.98, 4.84, 21.75], [-9.91, 6.17, 31.09], [-8.18, 1.24, 28.81], [-9.91, 6.17, 26.53], [-7.98, 1.26, 24.35], [-9.75, 6.28, 22.17], [-6.45, 6.17, 31.09], [-4.72, 1.24, 28.81], [-6.45, 6.17, 26.53], [-4.58, 6.4, 22.29], [-6.83, 4.71, 21.77]], "largest_force_eV_per_A": 0.052}, "notes_on_the_results": {"warnings": ["The joined cell has rearranged, moving an atom of In in In by 2.4 Å, and another search could end elsewhere.", "The calculated cell of In differs in shape from its measured one by over 5%, so the fit and the strains may not be the real crystal's."]}, "run_times": ["structure search with the learned potential PET-MAD and D3 (126 atoms): 517 s on 16 vCPUs (AMD EPYC).", "r²SCAN+rVV10 relaxation of a slab in our DFT code, 7 runs (30 to 126 atoms): 42 to 1,389 s each on 16 vCPUs (AMD EPYC, Intel Xeon).", "r²SCAN+rVV10 single point of a slab in our DFT code, 7 runs (30 to 126 atoms): 28 to 765 s each on 16 vCPUs (AMD EPYC, Intel Xeon)."]}